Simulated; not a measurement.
{"formula": "Zr2Te4O11Br2", "space_group": "P-1", "property": "effective masses", "method": {"name": "r²SCAN+rVV10 without spin–orbit coupling or phonons, as the bare bands' conductivity masses, averaged over each edge's carriers at 300 K", "program": "The DFT code and BoltzTraP2 26.3.1", "known_error": "In our tests against HSE06 with spin–orbit coupling, r²SCAN's mean masses were 8% off for the electrons of 12 semiconductors and 13% off for the holes of nine, which were mostly too light."}, "notes": ["A carrier's mass is the harmonic mean over directions.", "The distance to the next band is the least at one k-point, among the states within 0.1 eV of the edge.", "Spin–orbit coupling on its heavy atoms can change the masses markedly.", "Coordinates of k are in the reciprocal axes of the conventional cell.", "The remaining notes are on the crystal's structure and ground state.", "The gap in r²SCAN+rVV10 is typically 20 to 30% too narrow, by our tests."], "structure": {"cell": {"a": 7.818, "b": 9.487, "c": 10.542, "alpha": 112.05, "beta": 106.34, "gamma": 99.6}, "sites": [["Zr", "2i", 0.1138, 0.3891, 0.3799], ["Zr", "2i", 0.3746, 0.111, 0.1085], ["Te", "2i", 0.0211, 0.2692, 0.0084], ["Te", "2i", 0.2307, 0.0264, 0.7455], ["Te", "2i", 0.2464, 0.4998, 0.7812], ["Te", "2i", 0.4933, 0.7714, 0.4806], ["Br", "2i", 0.1035, 0.876, 0.3671], ["Br", "2i", 0.3691, 0.617, 0.1127], ["O", "2i", 0.0642, 0.606, 0.8254], ["O", "2i", 0.0757, 0.8264, 0.6831], ["O", "2i", 0.104, 0.4884, 0.5956], ["O", "2i", 0.167, 0.9139, 0.0497], ["O", "2i", 0.1838, 0.1387, 0.9227], ["O", "2i", 0.1859, 0.2606, 0.179], ["O", "2i", 0.2976, 0.591, 0.4209], ["O", "2i", 0.3183, 0.3258, 0.504], ["O", "2i", 0.4198, 0.012, 0.897], ["O", "2i", 0.4366, 0.6753, 0.8299], ["O", "2i", 0.4841, 0.1336, 0.3227]], "relaxed_in": "r²SCAN+rVV10", "starting_structure": "a measured one from the Crystallography Open Database"}, "values": {"electron_mass_mₑ": 1.9, "electron_masses_by_direction_mₑ": {"at 5° from [101]": 1.2, "at 3° from [1−1−1]": 2.0, "at 12° from [110]": 5.0}, "electron_mass_within_layers_mₑ": 2.1, "electron_density_of_states_mass_mₑ": 3.6, "effective_density_of_conduction_states_at_300_K_per_cm3": 1.7e+20, "conduction_bottom_at": "near k = (0.13, −0.1, 0.37)", "distance_to_the_next_conduction_band_eV": 0.07, "hole_mass_mₑ": 0.8, "hole_masses_by_direction_mₑ": {"at 27° from [111]": 0.47, "at 19° from [01−1]": 1.1, "at 5° from [1−1−1]": 1.4}, "hole_mass_within_layers_mₑ": 0.72, "hole_density_of_states_mass_mₑ": 0.84, "effective_density_of_valence_states_at_300_K_per_cm3": 1.9e+19, "valence_top_at": "zone-boundary point k = (0.5, 0, −0.5)", "distance_to_the_next_valence_band_eV": 0.31}, "ground_state": {"method": "r²SCAN+rVV10", "program": "dft", "energy_above_hull_meV_per_atom": 0, "magnetic_order": "none"}, "run_times": {"this_property": ["r²SCAN+rVV10 single point with band energies, 6 runs (38 atoms, 18 k-points): from 13 s (bands at 1 k-point) to 1.8 min (bands at 320 k-points) on 16 vCPUs (AMD EPYC), summing to 6.2 min.", "BoltzTraP2, band interpolation and Boltzmann transport (38 atoms, 7 bands, 557 irreducible k-points): 8 s on 4 vCPUs (Intel Xeon).", "Together these used 99 vCPU-minutes."]}}